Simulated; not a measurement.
{"step": "RhCl(PF3)2* → Rh(PF3)2* + Cl*", "covered_by": "Si*, 16 in the cell, or 10.2 a nm²", "face": "Rh(111)", "about": "Part of a network of reactions for the thermal atomic layer deposition of Rh on itself. The slab was cut from the crystal at rev-vdW-DF2's lattice (a = 3.811 Å), and is 6.6 Å thick, with its lowest 50% of atoms held. In rev-vdW-DF2's tests of this slab with Cl, CO and an adatom, a finer k-mesh than the energies' moved an energy of adsorption by up to 0.01 eV (0.6%), a wider cell (where the site was the same) by 0.04 eV (2.1%), and more held layers by 0.06 eV (3.0%), where the percentages are of those energies' mean size. The clean slab has no moment in rev-vdW-DF2, but r²SCAN+rVV10 has a magnetic state that is 3 meV an atom lower, which isn't used.", "method": "Plane-wave PAW DFT in our DFT code. rev-vdW-DF2 made the structures and vibrations, from starts that learned potentials proposed, and r²SCAN+rVV10, optB88-vdW and RPBE are single points on those structures. optB88-vdW is close kin to rev-vdW-DF2, so their agreement shows little. RPBE has no dispersion, so it binds large fragments too weakly, to the slab and to each other. A star marks what is adsorbed. Energies are electronic, with no zero-point energy unless they say so. PET-MAD ran with D3 dispersion. The slab is Rh100, with its lowest 50 atoms held, in a cell of 1.57 nm² by 27.5 Å, with a dipole correction. Its k-mesh is 2×2 shifted for structures and 3×3 for energies, which are extrapolated from a Gaussian smearing of 0.2 eV. Each energy had a search for lower electronic states. rev-vdW-DF2's also tested for a magnet, and the other methods have spin only where it found one. In a bond or a structure the slab's atoms are marked (s) and the layer's (l), and z is from the slab's highest atom under the layer alone. Atoms count as bonded within 1.22 times the sum of their covalent radii plus 0.1 Å, and hollows of different stacking aren't told apart. Wavenumbers are with the slab held still, so by the reduced mass the stretch of a bond to one of its atoms is too low, by up to about half where that atom is much the lighter. The layer is held still too, so the stretch of a heavy atom's bond to one of its light atoms can be several times too low. The layer serves as the surface. Its atoms stay near their places in the lowest arrangement found in which all touch the slab, and none of the slab's moves by over about 1.8 Å. Each energy is taken against that layer alone. Whatever the equation names is added to the whole layer. Whether such a layer would form, or last at a process's temperature, isn't tested here. Each reactant and product is at its lowest found, in a cell of its own with the whole layer.", "the_layer_alone_in_rev-vdW-DF2": {"copies_by_their_bonds": {"Si to 3 Rh": 16}, "contacts_of_bonding_length_between_copies": {"Si–Si": 19}}, "search": "The learned potential PET-MAD began 18 scans and 40 guesses with the bonds half made, and refined the lowest. DFT tried 4 of its lowest paths, and a lower one may exist. Moves between sites are taken to be faster than the step.", "known_errors": ["Against 15 barriers of small molecules on Ru, Rh, Ir and NiAl, derived from measurements (three are those of functionals that match molecular beams, one of them RPBE), the mean absolute error was 0.41 eV (46% of the mean size) in rev-vdW-DF2, 0.50 (55%) in r²SCAN+rVV10, 0.35 (39%) in optB88-vdW and 0.16 (18%) in RPBE. On average rev-vdW-DF2 put the 7 from the gas 0.56 eV (77%) too low, the 5 splittings on the surface 0.29 eV (31%) too low and the 3 recombinations 0.28 eV (22%) too high. In rev-vdW-DF2, 29 differences between them of over 0.2 eV (0.87 on average) were 58% off, and 86% had the right sign. So rev-vdW-DF2 missed our pass mark (0.2 eV and 25%, with differences under 50% off and 85% right in sign). RPBE met it. Trends between faces are barely tested. No measured case had a halogen, a precursor or a large ligand, or was on Mo or a silicide.", "In all 26 whole reactions that were checked against tabulated enthalpies (of metal halides, carbonyls and RuO₄), all four methods put the way from the gaseous precursor to the film too far uphill, by a mean 1.6 to 1.9 eV a molecule (47% to 57% of the mean size). Their spread doesn't show this error, and how it's shared among the steps is unknown.", "That check is of clean faces. Among spectators only two values were checked, water's binding among O on Ru and CO's barrier to burning among O on Rh (with 0.44 of a layer, against the measured 0.5), and the mean absolute error was 0.18 eV (20% of the mean size) in rev-vdW-DF2, 0.33 (37%) in r²SCAN+rVV10, 0.18 (21%) in optB88-vdW and 0.27 (30%) in RPBE. These are too few for a pass.", "A lower arrangement may exist. A fragment that is no step's reactant has seldom had such a start.", "Of 161 random states and tops on covered faces, a search twice as long from another seed found one lower by over 0.1 eV for 29 (18%), by 1.12 eV at most, and only a higher one for 25. It found one for 1 of the 2 that had none.", "In 14 random cases with no spin in the narrower cells, VASP's r²SCAN+rVV10 gave the saddles' heights over their two ends within 0.008 eV of this program's on average (1.0% of their mean size), and 0.04 eV at worst."], "outcome": "On the lowest proposed path DFT found no saddle, and its start relaxed straight to the products. The top is no stationary point: DFT relaxed it with its reacting coordinates held where PET-MAD's path was highest, and with springs on any other bond within the adsorbate that was about to part.", "top_above_the_reactants_eV": {"covered": {"rev-vdW-DF2": 0.22, "r²SCAN+rVV10": 0.16, "optB88-vdW": 0.23, "RPBE": 0.12, "range": "0.11 eV, 60% of their mean size (0.07 eV without RPBE)"}}, "top_above_the_free_molecule_eV": {"covered": {"rev-vdW-DF2": -3.61, "r²SCAN+rVV10": -4.1, "optB88-vdW": -3.63, "RPBE": -2.43, "range": "1.67 eV, 49% of their mean size (0.49 eV without RPBE)", "signs": "agree"}, "clean": {"rev-vdW-DF2": -3.25, "r²SCAN+rVV10": -3.66, "optB88-vdW": -3.34, "RPBE": -1.61}}, "rates": {"about": "By transition-state theory, at kT/h over the highest in free energy of the top and the two sides, with no tunnelling, diffusion or count of equivalent paths. Where two fragments meet, a constant is per site, and is to be multiplied by both coverages. The adsorbate's atoms vibrate harmonically on a rigid slab, with imaginary modes and those under 50 cm⁻¹ raised to that, which understates the entropy of what is loosely bound. They leave out the layer's own vibrations and the entropy of its arrangements. The products apart have no energy here, so no rise to them is counted.", "°C": [200, 300, 400], "forward": {"rev-vdW-DF2_zero_point_change_to_the_top_eV": 0.0, "rev-vdW-DF2_prefactor_over_the_top_at_300_°C_per_s": "2.0e+12", "log10_rate_constant_per_s": {"rev-vdW-DF2": [10.0, 10.4, 10.7], "r²SCAN+rVV10": [10.6, 10.9, 11.1], "optB88-vdW": [9.9, 10.3, 10.6], "RPBE": [11.1, 11.3, 11.4], "range": [1.2, 1.0, 0.8], "range_without_RPBE": [0.7, 0.6, 0.5]}}, "from_the_gas": {"about": "Of an ideal gas that is trapped at every collision, and then either leaves or takes this step, on 15 sites a nm².", "collisions_per_site_and_s_at_10_Pa": [4600.0, 4100.0, 3800.0], "log10_chance_per_collision": {"rev-vdW-DF2": [0.0, 0.0, 0.0], "r²SCAN+rVV10": [0.0, 0.0, 0.0], "optB88-vdW": [0.0, 0.0, 0.0], "RPBE": [0.0, 0.0, 0.0], "range": [0.0, 0.0, 0.0], "range_without_RPBE": [0.0, 0.0, 0.0]}}}, "in_rev-vdW-DF2": {"apart": {"RhCl(PF3)2*": "Rh to 3 Si; Cl to 1 Si"}, "along_the_path": {"top": {"eV_against_the_top_on_the_structures_mesh": 0.0, "parting_Rh1–Cl2_Å": 3.01, "bonded": "Rh to 3 Si; Cl to 1 Si"}, "after": {"eV_against_the_top_on_the_structures_mesh": -0.02, "parting_Rh1–Cl2_Å": 3.31, "bonded": "Rh to 3 Si; Cl to 1 Si"}}, "at_the_top": {"bonds_to_the_slab_Å": {"Rh1–Si(l)": [2.38, 2.49, 2.64], "Cl2–Si(l)": [2.11]}, "own_bonds_Å": {"Rh1–P4": 2.23, "F3–P4": 1.58, "P4–F5": 1.58, "P4–F6": 1.58, "Rh1–P8": 2.23, "F7–P8": 1.58, "P8–F9": 1.58, "P8–F10": 1.58}, "bader_charge_e": -1.02, "bader_charges_e": {"Rh1": -0.38, "Cl2": -0.71, "F3": -0.79, "P4": 2.42, "F5": -0.81, "F6": -0.79, "F7": -0.8, "P8": 2.42, "F9": -0.79, "F10": -0.8}, "work_function_eV": {"the_layer_alone": 5.13, "with_it": 5.04}, "wavenumbers_cm-1": "20 26 34 37 40 57 65 68 90 96 124 161 173 194 210 235 255 296 335 341 349 355 472 482 792 816 818 827 837 845", "structure_Å": "Rh1 0.00 0.00 3.49; Cl2 -2.49 -1.67 3.80; F3 0.38 -2.20 5.91; P4 1.17 -1.28 4.90; F5 2.21 -2.35 4.39; F6 2.11 -0.54 5.92; F7 1.00 2.67 5.03; P8 -0.24 1.70 4.90; F9 -0.41 1.38 6.44; F10 -1.37 2.80 4.79; Si(l) 0.27 -1.98 1.76; Si(l) -1.05 1.39 1.72; Si(l) 1.55 0.34 1.72; Si(l) -2.58 -1.96 1.71"}}, "doubts": ["Some of these results are doubtful; see the notes after them."], "notes_on_the_results": {"doubts": ["In rev-vdW-DF2 1 of 4 starts of RhCl(PF3)2* didn't stay as they were. The lowest of those became Rh(PF3)2* + Cl*, 0.03 eV above the given state, which may be short-lived.", "On PET-MAD 63 of 112 starts of RhCl(PF3)2* broke up, so it may split as it lands. Its state is only the lowest that stayed whole."]}, "run_times": ["a search for a fragment's layers with the learned potential PET-MAD (133 atoms): 6,800 s on 16 vCPUs (Intel Xeon).", "anneals by molecular dynamics, and relaxations with a learned potential, and not DFT (116 atoms): 136 s on one shared H100.", "relaxations with a learned potential, and not DFT (116 atoms): 2 s on one shared H100.", "rev-vdW-DF2 relaxation of a slab in our DFT code, 4 runs (116 atoms): 105 to 143 s each on 16 vCPUs (AMD EPYC, Intel Xeon).", "rev-vdW-DF2 single point on a slab in our DFT code, with a search for lower electronic states, 4 runs (116 to 126 atoms): 72 to 2,000 s each on 16 vCPUs (AMD EPYC, Intel Xeon).", "a search for a fragment's poses with the learned potential PET-MAD (126 atoms): 2,469 s on 16 vCPUs (AMD EPYC).", "a search for a step's saddles with the learned potential PET-MAD (126 atoms): 2,371 s on 16 vCPUs (AMD EPYC).", "rev-vdW-DF2 search for a saddle and its ends in our DFT code, with the learned potential PET-MAD choosing the steps (126 atoms): 1,774 s on 16 vCPUs (AMD EPYC).", "r²SCAN+rVV10 single point on a slab in our DFT code, with a search for lower electronic states, 2 runs (116 to 126 atoms): 616 to 1,183 s each on 16 vCPUs (Intel Xeon).", "optB88-vdW single point on a slab in our DFT code, with a search for lower electronic states, 2 runs (116 to 126 atoms): 141 to 256 s each on 16 vCPUs (Intel Xeon).", "RPBE single point on a slab in our DFT code, with a search for lower electronic states, 2 runs (116 to 126 atoms): 154 to 378 s each on 16 vCPUs (AMD EPYC, Intel Xeon).", "rev-vdW-DF2 force constants of an adsorbate by finite differences in our DFT code, 2 runs (126 atoms): 2,651 to 3,754 s each on 16 vCPUs (Intel Xeon)."]}